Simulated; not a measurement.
{"formula": "Y6GeTe5", "space_group": "C2/m", "property": "Bader charges", "method": {"name": "r²SCAN+rVV10, with Bader's analysis of the density", "program": "our DFT code", "known_error": "In our tests on over 100 crystals, our DFT code's and VASP's mean charges of an element differed by 0.01 e in the median, and by about 0.3 e at most, in perchlorates, where our DFT code's match a calculation with all the electrons."}, "notes": ["A Bader charge is not an oxidation state: in a salt it's usually smaller, and in an alloy it also counts how the atoms share the space.", "Our own script averages the atoms' charges, and gives any maximum of the density on a bond between two like atoms of a non-metal or metalloid to those atoms.", "Electrons between the atoms, as in an electride, count as an atom's unless the density has a maximum there.", "The values leave out spin–orbit coupling."], "structure": {"cell": {"a": 7.491, "b": 12.954, "c": 7.475, "beta": 109.43}, "sites": [["Y", "4i", 0.2261, 0, 0.7615], ["Y", "8j", 0.2303, 0.1541, 0.2319], ["Ge", "2a", 0, 0, 0], ["Te", "2d", 0, 0.5, 0.5], ["Te", "4g", 0, 0.3352, 0], ["Te", "4h", 0, 0.1751, 0.5]], "relaxed_in": "r²SCAN+rVV10", "starting_structure": "a calculated one from the Alexandria database"}, "values": {"mean_charges_e": {"Y": 1.66, "Ge": -2.36, "Te": -1.52}, "mean_basin_volumes_Å3": {"Y": 17.1, "Ge": 35.9, "Te": 40.7}}, "ground_state": {"method": "r²SCAN+rVV10", "program": "our DFT code", "energy_above_hull_meV_per_atom": 0, "magnetic_order": "none"}, "run_times": {"this_property": ["Our DFT code, r²SCAN+rVV10 single point with Bader charges (12 atoms, 288 k-points): 22 s on 16 vCPUs (AMD EPYC)."]}}